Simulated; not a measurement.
{"formula": "YPoI", "space_group": "Pmmn", "property": "relaxed structure and formation energy", "method": {"name": "r²SCAN+rVV10", "program": "our DFT code", "known_error": "On layered crystals in our tests, it missed measured formation enthalpies by 0.08 eV per atom and volumes by 1.9% on average."}, "notes": ["The values with spin–orbit coupling rest on a further run, with no atom moved. All the others leave it out. In our tests on six compounds, our DFT code and VASP differed by 0.01 eV per atom on average in the coupling's effect on the formation energy.", "The hull is built from a list of measured and predicted phases of these elements, in the same method. Most of those were relaxed by a learned potential and then loosely by DFT, which in a few left the potential's cell as it was.", "In our tests the cohesive energies of 22 transition metals missed by 0.4 eV per atom on average, and a compound carries its elements' errors in proportion.", "Without spin–orbit coupling, which lowers free atoms of Tl, Pb, Bi and Po, the cohesive energy is too high.", "The density takes Po's mass number as 209.", "Our list of phases has no other structure of this formula, so none was compared.", "Nearly all the compounds of Po from which the hull is built are copies of like elements' compounds, so a missing competing phase is likelier than usual.", "Polonium has no stable isotope, so this crystal is radioactive.", "Its two gaps alone don't show whether spin–orbit coupling has inverted the bands.", "Without spin–orbit coupling, the gap in r²SCAN+rVV10 of a compound of Pb, Bi or Po can be far wider than the real one, as it is in PbTe and Bi₂Te₃.", "With spin–orbit coupling a gap in r²SCAN+rVV10 is usually too narrow, unless the bands are inverted, so it needn't be nearer the real one than the gap without."], "structure": {"origin_choice": 2, "cell": {"a": 4.35, "b": 6.254, "c": 8.656}, "sites": [["Y", "2a", 0.25, 0.25, 0.1328], ["Po", "2b", 0.25, 0.75, 0.1316], ["I", "2b", 0.25, 0.75, 0.6219]], "relaxed_in": "r²SCAN+rVV10", "before_relaxation": {"source": "a guess, made by putting other elements into another crystal's structure, with its cell estimated from like compounds, by learned potentials and a fit to DFT's volumes", "space_group": "Pmmn", "origin_choice": 2, "cell": {"a": 4.393, "b": 6.226, "c": 9.572}, "sites": [["Y", "2a", 0.25, 0.25, 0.1377], ["Po", "2b", 0.25, 0.75, 0.1004], ["I", "2b", 0.25, 0.75, 0.6418]]}}, "values": {"formation_energy_eV_per_atom": -1.464, "energy_above_hull_meV_per_atom": 10, "cohesive_energy_eV_per_atom": 4.21, "band_gap_eV": 1.24, "gap_is_direct": false, "least_direct_gap_eV": 1.32, "density_g_per_cm3": 5.99, "volume_Å3_per_atom": 39.25, "magnetic_order": "none", "formation_energy_with_spin_orbit_eV_per_atom": -1.386, "band_gap_with_spin_orbit_eV": 0.72, "least_direct_gap_with_spin_orbit_eV": 0.79, "dimensions_of_bonding": 2, "is_polar": false, "nearest_neighbours_Å": {"Y–I": 3.04, "Y–Po": 3.13}, "neighbours": {"Y": "2 I at 3.04 Å and 4 Po (2 at 3.13 and 2 at 3.16 Å)", "Po": "4 Y (2 at 3.13 and 2 at 3.16 Å)", "I": "2 Y at 3.04 Å (91° apart)"}, "lowest_mixture_of_other_formulas": [{"formula": "Y2Po3", "space_group": "Fddd", "share_of_atoms": 0.556, "formation_energy_eV_per_atom": -1.355, "structure_is_by_analogy": true}, {"formula": "YI3", "space_group": "R-3", "share_of_atoms": 0.444, "formation_energy_eV_per_atom": -1.624, "structure_is_from": "the Materials Project"}], "energy_above_that_mixture_meV_per_atom": 10}, "notes_on_the_results": {"notes": ["DFT reaches this structure both by itself and after a learned potential has taken the relaxation's first steps. No distortion of lower symmetry was looked for, except any that an order of spins or orbitals brings, so the crystal may be unstable against one.", "The strongest bonds, judged by their lengths, form layers, and the shortest contact between those is Po–I at 4.24 Å.", "The formation energy is relative to hcp Y (ferromagnetic in r²SCAN+rVV10, unlike the real metal; the moments lower that metal by about 40 meV per Y atom), simple cubic Po and solid I₂.", "No moments survive from a start with parallel spins.", "The band gap is indirect, from the zone-boundary point k = (0, 0, 0.5) to the zone-boundary point k = (0.5, 0, 0). The least direct gap lies at Γ. Here k is in the reciprocal axes of the conventional cell."]}, "run_times": {"relaxation_and_ground_state": ["The learned potential PET-MAD, first guess at the structure, which DFT may not use (6 atoms): 9 s on 4 vCPUs (AMD EPYC).", "Our DFT code, r²SCAN+rVV10 single point, 3 runs (6 atoms, 36 k-points): from 9 s to 39 s (spin-polarised) on 4 vCPUs (Intel Xeon), summing to 77 s.", "Our DFT code, r²SCAN+rVV10 relaxation, 3 runs (6 atoms): from 58 s (36 k-points, 7 steps) to 4.1 min (36 k-points, 15 steps) on 4 vCPUs (Intel Xeon), summing to 6.9 min.", "Our DFT code, r²SCAN+rVV10 relaxation (6 atoms, 144 k-points, 6 steps): 31 s on 16 vCPUs (Intel Xeon).", "Our DFT code, r²SCAN+rVV10 single point with band energies, 2 runs (6 atoms, 54 k-points): 16 s (bands at 26 k-points) and 21 s (bands at 79 k-points) on 4 vCPUs (Intel Xeon).", "Our DFT code, r²SCAN+rVV10+SOC single point with band energies, 2 runs (6 atoms, 36 k-points): 14 s (bands at 12 k-points) and 3.7 min (with a search for the band edges over many further k-points) on 16 vCPUs.", "Together these used 1.8 vCPU-hours."]}}